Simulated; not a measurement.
{"formula": "Mg3P2", "space_group": "Ia-3", "property": "surface energy and band edges", "of": {"face": "(2 1 1)", "terminations": ["Mg2P2, with MgP at 0.11 Å beneath it as cut", "MgP, with 3 Mg at 0.89 Å beneath it as cut"]}, "method": {"name": "r²SCAN on a slab, with HSE06 for the band edges that are marked so", "program": "dft", "known_error": "We haven't tested such a face's values against measurement."}, "notes": ["The surface stress is rough: in our test on one face of a metal, it went from 0.8 to 1.9 N/m with the mesh and the thickness.", "The cut parts a slightly buckled plane of atoms, and a face that ends in the whole plane can have very different values.", "The cut breaks 12.5 Mg–P (2.53 to 2.63 Å) bonds per nm², for the two new faces together.", "The slab's two sides differ, so its energy and stress are their means, and any pair of numbers is in the order of the terminations.", "The slab is bare and stoichiometric. A learned potential (PET-OMat) chose its cut and starting positions, from which r²SCAN relaxed it, with its middle held. A reconstruction may have been missed.", "The remaining notes are on the crystal's structure and ground state.", "The gap in r²SCAN is typically 20 to 30% too narrow, by our tests."], "caution": "Some of these results are doubtful; see the notes after them.", "values": {"mean_surface_energy_J_per_m2": 1.1, "ionisation_energy_eV": null, "electron_affinity_eV": null, "mean_tensile_surface_stress_averaged_over_directions_N_per_m": 0.1, "outer_atoms_move_out_from_slab_middle_A": [{"Mg": {"least": -0.59, "greatest": -0.26}, "P": {"least": -0.38, "greatest": 0.1}}, {"P": 0.2, "Mg": -0.42}]}, "structure": {"cell": {"a": 12.011}, "sites": [["Mg", "48e", 0.1038, 0.1362, 0.6299], ["P", "8a", 0, 0, 0], ["P", "24d", 0.2737, 0, 0.25]], "relaxed_in": "r²SCAN", "starting_structure": "a measured one from the Crystallography Open Database", "slab": {"atoms": 200, "thickness_A": 24.5, "surface_cell": {"a": 10.4, "b": 16.99, "gamma": 90.0}}}, "ground_state": {"method": "r²SCAN", "program": "dft", "energy_above_hull_meV_per_atom": 0, "magnetic_order": "none"}, "notes_on_the_results": {"notes": ["Once relaxed, the slab seems to have an electric field inside, which tilts its levels from one face to the other. So its levels are unreliable, and aren't given as values.", "Relaxing forms new Mg–P bonds of 2.56 Å in place of severed ones.", "It moves Mg atoms by up to 2.5 Å, so the values are of a face that has rearranged, and may no longer end as it was cut.", "The slab has next to no gap, because its faces have states of their own or charge passes between them. Moments or a larger reconstruction could open a gap and lower the energy.", "Another cut of this face gives 1.06 J/m², as the mean of its two sides."]}, "run_times": {"this_property": ["The learned potential PET-OMat, first guess at the structure, which DFT may not use (40 atoms): 7 s on 4 vCPUs (AMD EPYC).", "The learned potential PET-OMat, screening and relaxations of candidate slabs, 4 runs: from 1.7 min (at most 128 atoms, 1 face) to 5.4 min (at most 128 atoms, 6 faces) on 16 vCPUs, summing to 13 min.", "r²SCAN relaxation in a fixed cell, 9 runs (cell with vacuum): from 27 s (120 atoms, 1 k-point, 5 steps) to 10 min (200 atoms, 12 k-points, 5 steps) on 16 vCPUs (AMD EPYC), summing to 30 min.", "r²SCAN single point, 19 runs: from 22 s (80 atoms, 4 k-points, cell with vacuum) to 14 min (200 atoms, 24 k-points, cell with vacuum) on 16 vCPUs (AMD EPYC), summing to 65 min.", "r²SCAN single point, 3 runs (40 atoms): from 18 s (12 k-points) to 38 s (20 k-points) on 4 vCPUs (AMD EPYC), summing to 88 s.", "r²SCAN single point with band energies, 4 runs (cell with vacuum): from 3.1 min (120 atoms, 4 k-points, bands at 14 k-points) to 21 min (200 atoms, 24 k-points, bands at 14 k-points) on 16 vCPUs (AMD EPYC), summing to 39 min.", "r²SCAN single point with band energies, 2 runs (40 atoms, bands at 1 k-point): 15 s (2×2×2 k-mesh) and 21 s (3×3×3 k-mesh) on 4 vCPUs (AMD EPYC).", "HSE06 single point (40 atoms, 3×3×3 k-mesh): 25 s on 32 vCPUs (AMD EPYC).", "HSE06 single point, 4 runs (cell with vacuum): from 2.9 min (80 atoms, 4 k-points) to 16 min (120 atoms, 4 k-points) on 16 vCPUs (AMD EPYC), summing to 26 min.", "Together these used 47 vCPU-hours.", "These runs were for 4 cuts of its faces together."]}}